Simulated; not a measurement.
{"formula": "Mg", "space_group": "P6_3/mmc", "property": "relaxed structure and formation energy", "method": {"name": "r²SCAN", "program": "dft", "known_error": "On elements in our tests, it missed measured volumes by 1.5% on average. Its competing phases and elements may have used any of our builds. Put on one zero, their energies agreed within 0.13 meV per atom in nine of ten, but about one magnetic run in fifty ended in another state."}, "notes": ["A learned potential took the relaxation's first steps, and DFT finished it. No distortion of lower symmetry was looked for, except any that an order of spins or orbitals brings, so the crystal may be unstable against one.", "The hull is built from a list of measured and predicted phases of these elements, in the same method. Most of those were relaxed by a learned potential and then loosely by DFT, which in a few left the potential's cell as it was.", "The states at the Fermi level are averaged over about 0.1 eV.", "A label such as Mg1 counts that element's sites, in the structure's order.", "The formation energy is relative to hcp Mg."], "values": {"formation_energy_eV_per_atom": 0.013, "energy_above_hull_meV_per_atom": 14, "cohesive_energy_eV_per_atom": 1.7, "band_gap_eV": 0.0, "states_at_fermi_level_per_eV_per_atom": 0.44, "unenhanced_sommerfeld_coefficient_mJ_per_K2_per_mol_of_atoms": 1.03, "density_g_per_cm3": 1.78, "volume_Å3_per_atom": 22.68, "magnetic_order": "none", "dimensions_of_bonding": 3, "is_polar": false, "nearest_neighbours_Å": {"Mg–Mg": 3.17}, "neighbours": {"Mg1": "12 Mg (6 at 3.17 and 6 at 3.18 Å) [anticuboctahedron]", "Mg2": "12 Mg (3 at 3.17, 6 at 3.18 and 3 at 3.19 Å) [cuboctahedron]"}}, "measured": ["Measured on Mg (phase not stated): Sommerfeld coefficient 1.36 mJ/(K²·mol of atoms) (1.8 to 4.2 K, low-temperature calorimetry).", "Measured on Mg (hex, P63/mmc): Sommerfeld coefficient 1.3 mJ/(K²·mol of atoms).", "Measured on Mg (hex, P63/mmc): band gap 0 eV (a metal, no gap).", "Measured on Mg (phase not stated): band gap 0 eV (a metal, no gap).", "Measured on Mg (hcp, P63/mmc): cohesive energy 1.52 eV per atom.", "Measured on Mg (hcp, P63/mmc): cohesive energy 35.6 kcal/mol (heat of sublimation).", "Measured on Mg (hcp, P63/mmc): cohesive energy 1.53 eV per atom (0 K).", "Measured on Mg (phase not stated): density 1.74 g/cm³ (hexagonal).", "Measured on Mg (hcp, P63/mmc): density 1.738 g/cm³ (293 K).", "Measured on Mg (hex, P63/mmc): density 1.74 g/cm³."], "structure": {"cell": {"a": 3.176, "c": 15.579}, "sites": [["Mg", "2b", 0, 0, 0.25], ["Mg", "4f", "1/3", "2/3", 0.0838]], "relaxed_in": "r²SCAN", "before_relaxation": {"source": "a calculated one from the Alexandria database", "space_group": "Cmcm", "cell": {"a": 3.303, "b": 5.391, "c": 15.542}, "sites": [["Mg", "4c", 0, 0.029, 0.25], ["Mg", "8f", 0, 0.3275, 0.5837]]}}, "notes_on_the_results": {"notes": ["The crystal's relaxation began in space group Cmcm with 6 atoms in the primitive cell, and ended within 0.03 Å of the higher symmetry of space group P6_3/mmc.", "The crystal lies 14 meV per atom above another structure of this formula, a measured one (COD 9012001) in space group P6_3/mmc too but with its atoms arranged differently. That structure has a formation energy of −0.001 eV per atom and 22.6 Å³ per atom, and is listed with 2 atoms in its primitive cell. On its own mesh of k-points, that structure's gap is zero in r²SCAN.", "No moments survive from a start with parallel spins."]}, "run_times": {"relaxation_and_ground_state": ["The learned potential PET-MAD, first guess at the structure, which DFT may not use (6 atoms): 9 s on 4 vCPUs (Intel Xeon).", "r²SCAN single point (6 atoms, 60 k-points, spin-polarised): 10 s on 4 vCPUs (Intel Xeon).", "r²SCAN relaxation, 2 runs (6 atoms, 288 k-points): 17 s (4 steps) and 27 s (8 steps) on 4 vCPUs (Intel Xeon).", "r²SCAN relaxation (6 atoms, 768 k-points, 6 steps): 14 s on 16 vCPUs (Intel Xeon).", "r²SCAN single point with band energies (6 atoms, 432 k-points, bands at 298 k-points): 10 s on 16 vCPUs (Intel Xeon).", "Together these used 11 vCPU-minutes."]}}